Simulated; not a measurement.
{"formula": "Dy2OS2", "space_group": "Pnma", "property": "point defect", "of": {"defect": "interstitial S"}, "method": {"name": "r²SCAN supercell at one k-point, searched from several starting structures in PBEsol, corrected for its size, and set against HSE06's band edges", "program": "VASP 6.6.1, with our DFT code for the band edges and the permittivity, and pydefect 0.10.1 for the correction"}, "notes": ["Charges from +2 to −2 were calculated, in a supercell of 80 atoms whose images lie 10.1 Å apart. There, at one mean-value k-point, away from Γ, VASP relaxed 22 defect structures with PBEsol, and then, with r²SCAN, the best at each charge that the defect held. A relaxation stops, often at its first step in the second functional, once it is predicted to gain under 4 meV more in the first or 8 meV in the second, and that gain is counted. One that runs out of steps may have up to 50 meV left. The size correction (after Kumagai and Oba) uses a static permittivity of 15.3 to 18.1 by axis.", "Aligned by the mean electrostatic potential, HSE06's valence-band top lies 0.41 eV below r²SCAN's, and its conduction-band bottom 0.14 eV above r²SCAN's, whose gap is 2.58 eV with the supercell's settings. The 4f electrons of Dy are held in the core, so any band edge, level or trapping that they would bring is left out. Unless it is said below, a deep level stays put while those edges move, so its depth changes by that edge's shift.", "The remaining notes are on the crystal's structure and ground state.", "Dy is calculated as trivalent, with its 4f electrons held in the core, so their moment and levels are left out. Its PAW file is pslibrary's, regenerated with an added f projector that was set by agreement with VASP.", "The gap in r²SCAN is usually too narrow, but the 4f levels that are left out, above all Pr's and Tb's, can really lie inside a wide gap, and make the real one narrower still."], "caution": "Some of these results are doubtful; see the notes after them.", "structure": {"cell": {"a": 15.536, "b": 3.796, "c": 6.727}, "sites": [["Dy", "4c", 0.0408, 0.25, 0.2054], ["Dy", "4c", 0.1645, 0.25, 0.7557], ["O", "4c", 0.0307, 0.25, 0.8689], ["S", "4c", 0.3187, 0.25, 0.5454], ["S", "4c", 0.4004, 0.25, 0.0133]], "relaxed_in": "r²SCAN", "starting_structure": "a measured one from the Crystallography Open Database"}, "values": {"host_band_gap_eV": 3.13, "stable_charges": [2, 0, -2], "transition_levels": [{"charges": "+2/0", "above_valence_band_eV": 0.39, "below_conduction_band_eV": 2.74}, {"charges": "0/-2", "above_valence_band_eV": 2.36, "below_conduction_band_eV": 0.77}], "formation_energy_with_fermi_level_at_valence_band_top_eV": {"+2": 0.2, "+1": 0.82, "0": 0.98, "-2": 5.7}, "formation_energy_with_fermi_level_in_mid_gap_eV": 0.98, "growth_for_these_energies": {"favours_the_defect": "most", "chemical_potentials_from_elements_at_0_K_eV": {"S": -0.04}, "in_equilibrium_with": ["the phases into which the crystal would decompose, in its place", "solid Dy₂S₃ (structure by analogy)", "solid Dy₆S₁₁ (structure by analogy)"]}, "opposite_growth": {"chemical_potentials_from_elements_at_0_K_eV": {"S": -2.63}, "in_equilibrium_with": ["the phases into which the crystal would decompose, in its place", "solid Dy₂S₃ (structure by analogy)", "solid Dy₅S₇ from the Materials Project"], "adds_to_formation_energy_eV": 2.58}}, "ground_state": {"method": "r²SCAN", "program": "our DFT code", "energy_above_hull_meV_per_atom": 12, "magnetic_order_without_4f_moments": "none"}, "notes_on_the_results": {"notes": ["The level (+2/0) takes more than one electron at once (negative U), and there the charge +1 lies 0.23 eV higher. The level (0/−2) takes more than one electron at once (negative U), and there the charge −1 lies 0.29 eV higher with its hole self-trapped (and its self-interaction taken out).", "At a charge of −2, it has 4 Dy at 2.65 to 2.70 Å and 5 S at 2.83 to 3.04 Å. At a charge of 0, it has 1 S at 2.12 Å, and one S atom has moved 0.8 Å away from it. At a charge of +2, it has 2 S at 2.10 Å.", "These energies put the crystal 12 meV per atom above its competing phases of other formulas, which is within the functional's error, so it is taken as level with them, which narrows the chemical potentials' range or fixes them. From its element at 0 K, whatever else that would form, it costs 0.05 eV less.", "The following capture's numbers are only for information, and aren't settled, since one of its two states is never stable. At a charge of −1 the defect can capture an electron from the conduction-band bottom, which frees 1.06 eV. The atoms then move, by 4.0 amu^½ Å in mass-weighted distance, and give 0.84 eV to phonons, so the emission peaks at 0.22 eV. Of that relaxation, 0.18 eV is the correction for the cell's size, mostly for the ions' polarisation beyond it. The motion and its forces are only those within the cell. By the forces that set off that motion, the phonons' mean energy is 39 meV, and so the Huang–Rhys factor is 22. That makes the band 0.42 eV wide at half its height in the cold, and 0.53 eV at 300 K. The two states' parabolas cross 0.01 eV up, which is the classical barrier to capture without light. Any error in HSE06's gap passes into these energies. This capture is at the level (−1/−2), 2.07 eV above the valence-band top and 1.06 eV below the conduction-band bottom. That isn't among the levels above, since the state at a charge of −1 misses being stable by 0.29 eV where it comes nearest. In that state the hole traps itself. It is shared by two S, which close from 2.83 to 2.54 Å and hold 29% and 24% of its orbital.", "With the Fermi level at the valence-band top, the formation energy is 3.63 eV at a charge of −1. By these runs that charge is never stable.", "O₂ is taken as no richer than at 1000 K and 1 bar, and all else is at 0 K. With the Fermi level less than 0.28 eV below the conduction-band bottom its energy is below zero, so it would form until it had pushed the Fermi level back.", "The level (+2/0) lies inside r²SCAN's own valence band, and would leave the gap if it moved with that edge to HSE06's. Only its likeliest places were calculated, so a lower one may have been missed. Only the nearest neighbours are listed, so longer bonds may be left out. HSE06 often makes so wide a gap too narrow, by a few tenths of an eV or, in the widest, by over 2 eV, so levels may lie further from one edge or both than is given, and one just inside the true gap may be missed. The edges' error also passes into the formation energies of charged states, and of those with a shallow or localised carrier.", "Another form of this crystal is 3 meV per atom lower, so this one may be unstable to a distortion that this supercell can't hold."], "on_the_method": {"known_error": "This sort of defect wasn't checked systematically, but donors' levels deeper than 0.1 eV were 0.4 eV from measured ones on average, and anion vacancies' 0.6 eV; formation energies were 0.5 eV off for Schottky and Frenkel pairs, nearly all in halides, and a like calculation of neutral oxygen vacancies was 0.8 eV off."}}, "run_times": {"this_property": ["Our DFT code, r²SCAN single point (20 atoms, 24 k-points): 19 s on 4 vCPUs (Intel Xeon).", "Our DFT code, HSE06 single point (20 atoms, 24 k-points): 2.0 min on 16 vCPUs (AMD EPYC).", "Our DFT code, r²SCAN single point with band energies (20 atoms, 64 k-points, bands at 4 k-points): 28 s on 4 vCPUs (Intel Xeon).", "Our DFT code, r²SCAN DFPT Γ-point phonons, permittivity and Born charges with their ground state (20 atoms, 40 k-points, 384-point k-mesh for the field's response in a reduced basis): 12 min on 16 vCPUs (AMD EPYC).", "pydefect, finite-size charge corrections, 25 runs: 1 to 5 s each on 4 vCPUs, summing to 58 s.", "Its runs, timed or not, include those on the perfect crystal, and any on an element, but not those behind its hull of competing phases."]}}